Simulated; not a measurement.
{"formula": "KSO3Cl", "space_group": "Pnma", "property": "relaxed structure and formation energy", "method": {"name": "r²SCAN", "program": "dft", "known_error": "On oxides and halides in our tests, it missed measured formation enthalpies by 0.07 eV per atom and volumes by 1% on average. Its competing phases and elements may have used any of our builds. Put on one zero, their energies agreed within 0.13 meV per atom in nine of ten, but about one magnetic run in fifty ended in another state."}, "notes": ["A learned potential took the relaxation's first steps, and DFT finished it. No distortion of lower symmetry was looked for, except any that an order of spins or orbitals brings, so the crystal may be unstable against one.", "The hull is built from a list of measured and predicted phases of these elements, in the same method. Most of those were relaxed by a learned potential and then loosely by DFT, which in a few left the potential's cell as it was.", "A label such as O1 counts that element's sites, in the structure's order.", "Our list of phases has no other structure of this formula, so none was compared.", "The gap in r²SCAN is typically 20 to 30% too narrow, by our tests."], "values": {"formation_energy_eV_per_atom": -1.613, "energy_above_hull_meV_per_atom": 0, "cohesive_energy_eV_per_atom": 3.88, "band_gap_eV": 4.85, "gap_is_direct": true, "least_direct_gap_eV": 4.85, "density_g_per_cm3": 2.37, "volume_Å3_per_atom": 18.02, "magnetic_order": "none", "dimensions_of_bonding": 3, "is_polar": false, "nearest_neighbours_Å": {"S–O": 1.44, "S–Cl": 2.14, "K–O": 2.69}, "neighbours": {"K": "7 O at 2.69 to 3.33 Å and 3 Cl (1 at 3.27 and 2 at 3.28 Å) [2 more O at 3.91 Å]", "S": "3 O (1 at 1.44 and 2 at 1.45 Å) and 1 Cl at 2.14 Å", "Cl": "1 S at 2.14 Å and 3 K (1 at 3.27 and 2 at 3.28 Å)", "O1": "1 S at 1.44 Å and 1 K at 2.69 Å", "O2": "1 S at 1.45 Å and 3 K (1 at 2.84, 1 at 3.02 and 1 at 3.33 Å)"}, "shortest_distances_of_other_pairs_Å": {"K–S": 3.54}, "lowest_mixture_of_other_formulas": [{"formula": "K2S2O7", "space_group": "C2/c", "share_of_atoms": 0.611, "formation_energy_eV_per_atom": -1.808, "structure_is_from": "the Materials Project"}, {"formula": "SO2Cl2", "space_group": "Fdd2", "share_of_atoms": 0.278, "formation_energy_eV_per_atom": -0.815, "structure_is_from": "the Materials Project"}, {"formula": "KCl", "space_group": "Fm-3m", "share_of_atoms": 0.111, "formation_energy_eV_per_atom": -2.238, "structure_is_from": "the Materials Project"}], "energy_above_that_mixture_meV_per_atom": -33}, "structure": {"cell": {"a": 8.935, "b": 6.131, "c": 7.896}, "sites": [["K", "4c", 0.1709, 0.25, 0.1212], ["S", "4c", 0.0361, 0.25, 0.699], ["Cl", "4c", 0.2238, 0.25, 0.5315], ["O", "4c", 0.4109, 0.25, 0.9151], ["O", "8d", 0.0593, 0.0514, 0.795]], "relaxed_in": "r²SCAN", "before_relaxation": {"source": "a guess, made by putting other elements into another crystal's structure, and relaxing or resizing it with learned potentials", "space_group": "Pnma", "cell": {"a": 8.974, "b": 6.143, "c": 7.883}, "sites": [["K", "4c", 0.1741, 0.25, 0.1247], ["S", "4c", 0.0347, 0.25, 0.7037], ["Cl", "4c", 0.218, 0.25, 0.5301], ["O", "4c", 0.408, 0.25, 0.9083], ["O", "8d", 0.0593, 0.0518, 0.7996]]}}, "notes_on_the_results": {"notes": ["The formation energy is relative to bcc K, orthorhombic S₈, Cl₂ molecules and O₂ molecules.", "The relaxed crystal is itself among the listed phases, one built by analogy with a form of KSO₃F.", "No moments survive from a start with parallel spins.", "The band gap is direct, at Γ. The valence bands are as high at a point near k = (0, 0, 0.32), to within 0.01 eV. Here k is in the reciprocal axes of the conventional cell."]}, "run_times": {"relaxation_and_ground_state": ["The learned potential PET-MAD, first guess at the structure, which DFT may not use (24 atoms): 10 s on 4 vCPUs (Intel Xeon).", "r²SCAN single point (24 atoms, 24 k-points, spin-polarised): 49 s on 4 vCPUs (Intel Xeon).", "r²SCAN single point (24 atoms, 96 k-points): 16 s on 16 vCPUs (Intel Xeon).", "r²SCAN relaxation (24 atoms, 24 k-points, 7 steps): 20 s on 16 vCPUs (Intel Xeon).", "r²SCAN single point with band energies (24 atoms, 24 k-points, bands at 57 k-points): 20 s on 16 vCPUs (Intel Xeon).", "r²SCAN single point with band energies (24 atoms, 24 k-points, bands at 11 k-points): 35 s on 4 vCPUs (Intel Xeon).", "Together these used 21 vCPU-minutes."]}}